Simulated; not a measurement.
{"material": "amorphous Mg₁O₀.₈₆N₀.₁ on Si", "family": "amorphous insulators on silicon, germanium and other cubic channels", "design": {"channel": "Si", "host": "Mg", "guest": null, "share": 0.3, "nitrogen": 0.1}, "what": "one periodic stack of amorphous Mg₁O₀.₈₆N₀.₁ and Si(001), with two interfaces", "formula": "Mg76N8O80Si88", "method": "A stack is periodic, with two abrupt interfaces on Si(001), and has no native oxide, interlayer, hydrogen or fixed charge. The insulator has just enough extra anions to take the electrons of the faces' cut bonds. The insulator was melted and quenched between the faces by the learned potential PET-MAD, with every mass set to 25 u, under restraints that keep the channel whole, its back bonds free of anions, the anions apart and the film unpolarised. Then r²SCAN relaxed it for up to about eight steps at one k-point, with the channel's inner planes held, and lined up the two sides by the potentials at their atoms. The insulator's edges are medians over 6 cells of the glass alone, which PET-MAD quenched and r²SCAN relaxed. They are from PBE0 with 1/ε∞ of exact exchange, in one snapshot of PET-MAD's zero-point and 300 K vibrations. The channel's edges are HSE06's at r²SCAN's lattice, with the valence edge raised as spin–orbit coupling raises r²SCAN's. The code is our DFT code, but for the channel's lattice and spin–orbit shift and the glass's ε∞, which are VASP's.", "check_against_measurements": {"summary": "This method failed its check, against internal photoemission from one group on 12 channels and photoemission from seven groups on silicon. Between channels, a change in the insulator's conduction edge over the channel's valence edge was 0.68 eV off (root mean square), where 0.5 was allowed and predicting no change gives 0.70. A change of insulator was 0.69 eV off for electrons, against 0.64, and 0.87 for holes, against 0.92. Without silica, both were about twice as far off as predicting no change. Against internal photoemission, the conduction edges of insulators other than silica lay 0.5 eV too low on silicon, on average, and 0.5 eV too high on germanium. Barriers for holes were 0.7 eV too high on average, and Al₂O₃'s and HfO₂'s on silicon 0.9 to 2.3 eV too high. Nine of the alloy channels weren't compared, SiGe among them. The channel's gap, which the barrier for electrons subtracts, is unchecked, as are the density, the permittivity and the bonds.", "properties": {}}, "caveats": ["The potential feels no long-range field, and it sets where the ions near the interface end up, and so the interface's dipole. Melting eight pairs again in r²SCAN moved their mean barriers by up to 0.7 eV, and the standard errors leave that out.", "A stack has a gap if r²SCAN gives it over 0.3 eV at its one k-point. The others are averaged in, and the mean is unsound if they are the majority.", "By our own rule, a cell is partly crystallised if its cations' strongest Bragg peak is over half a perfect crystal's. Glassy ones have 0.15 to 0.4 of it, and some lie between.", "The hybrid's gaps of these glasses can miss those of real films by about 2 eV either way. Silica's is 9.9 eV against a measured 8.9 (Afanas'ev and Stesmans, 2000)."], "against_photoemission": "This very pair wasn't compared. In the check's MgO on Si, the insulator's conduction edge over the channel's valence edge is 0.80 eV below one group's measured value, and the barrier for holes is 0.31 eV above what follows from that group's gap of the insulator. Nitrogen moves the valence edge, and this design may miss by another amount.", "this_stack": {"electron_barrier_ev": 0.893, "hole_barrier_ev": 2.175, "r2scan_gap_at_one_k_point_ev": 1.069}, "mean_of_all_stacks": {"electron_barrier_ev": 0.842, "hole_barrier_ev": 2.226, "percent_with_a_gap": 100.0}, "partly_crystallised": false, "strongest_bragg_peak_of_the_cations": 0.26, "mean_atom_of_the_channel_faces": {"bonds_to_insulator_anions": 2.0, "bonds_to_insulator_cations": 0.188, "bonds_along_the_face": 0.0, "share_with_under_four_bonds": 0.0}, "largest_force_left_ev_angstrom": 0.123, "quench_ps": 14.4, "structure_from_learned_potential": {"lattice_angstrom": [[10.88, 0.0, 0.0], [0.0, 10.88, 0.0], [0.0, 0.0, 32.123]], "sites_fractional": [["Si", 0.0267, 0.0273, 0.4298], ["Si", 0.2369, 0.227, 0.4167], ["Si", 0.972, 0.4853, 0.4271], ["Si", 0.2748, 0.7738, 0.4256], ["Si", 0.4806, 0.9877, 0.416], ["Si", 0.763, 0.2778, 0.4271], ["Si", 0.5165, 0.5399, 0.4279], ["Si", 0.7372, 0.7372, 0.426], ["Si", 0.1219, 0.3814, 0.3839], ["Si", 0.3728, 0.1236, 0.3735], ["Si", 0.1204, 0.8758, 0.3858], ["Si", 0.3762, 0.632, 0.3819], ["Si", 0.6194, 0.3836, 0.3849], ["Si", 0.8766, 0.1297, 0.3865], ["Si", 0.6318, 0.8758, 0.3812], ["Si", 0.873, 0.6262, 0.3824], ["Si", 0.9995, 0.2518, 0.3406], ["Si", 0.2428, 0.9925, 0.3377], ["Si", 0.0009, 0.7504, 0.3408], ["Si", 0.25, 0.5022, 0.3406], ["Si", 0.5045, 0.2558, 0.3384], ["Si", 0.7554, 0.0055, 0.3407], ["Si", 0.5031, 0.7526, 0.3386], ["Si", 0.748, 0.5011, 0.3396], ["Si", 0.125, 0.125, 0.2963], ["Si", 0.375, 0.375, 0.2963], ["Si", 0.125, 0.625, 0.2963], ["Si", 0.375, 0.875, 0.2963], ["Si", 0.625, 0.125, 0.2963], ["Si", 0.875, 0.375, 0.2963], ["Si", 0.625, 0.625, 0.2963], ["Si", 0.875, 0.875, 0.2963], ["Si", 0.0, 0.0, 0.254], ["Si", 0.25, 0.25, 0.254], ["Si", 0.0, 0.5, 0.254], ["Si", 0.25, 0.75, 0.254], ["Si", 0.5, 0.0, 0.254], ["Si", 0.75, 0.25, 0.254], ["Si", 0.5, 0.5, 0.254], ["Si", 0.75, 0.75, 0.254], ["Si", 0.125, 0.375, 0.2117], ["Si", 0.375, 0.125, 0.2117], ["Si", 0.125, 0.875, 0.2117], ["Si", 0.375, 0.625, 0.2117], ["Si", 0.625, 0.375, 0.2117], ["Si", 0.875, 0.125, 0.2117], ["Si", 0.625, 0.875, 0.2117], ["Si", 0.875, 0.625, 0.2117], ["Si", 0.0, 0.25, 0.1693], ["Si", 0.25, 0.0, 0.1693], ["Si", 0.0, 0.75, 0.1693], ["Si", 0.25, 0.5, 0.1693], ["Si", 0.5, 0.25, 0.1693], ["Si", 0.75, 0.0, 0.1693], ["Si", 0.5, 0.75, 0.1693], ["Si", 0.75, 0.5, 0.1693], ["Si", 0.125, 0.125, 0.127], ["Si", 0.375, 0.375, 0.127], ["Si", 0.125, 0.625, 0.127], ["Si", 0.375, 0.875, 0.127], ["Si", 0.625, 0.125, 0.127], ["Si", 0.875, 0.375, 0.127], ["Si", 0.625, 0.625, 0.127], ["Si", 0.875, 0.875, 0.127], ["Si", 0.0003, 0.0006, 0.0827], ["Si", 0.2549, 0.2451, 0.0867], ["Si", 0.9989, 0.5019, 0.083], ["Si", 0.2494, 0.7503, 0.0842], ["Si", 0.5035, 0.9979, 0.0839], ["Si", 0.7532, 0.249, 0.083], ["Si", 0.5081, 0.495, 0.086], ["Si", 0.7518, 0.7483, 0.0861], ["Si", 0.1325, 0.3698, 0.0455], ["Si", 0.386, 0.132, 0.0426], ["Si", 0.1322, 0.8792, 0.0398], ["Si", 0.3796, 0.6184, 0.047], ["Si", 0.6425, 0.3871, 0.0406], ["Si", 0.8685, 0.1199, 0.0378], ["Si", 0.6245, 0.8635, 0.0433], ["Si", 0.8765, 0.6362, 0.0408], ["Si", 0.0313, 0.2273, 0.0039], ["Si", 0.2511, 0.0223, 0.9989], ["Si", 0.9803, 0.7816, 0.9984], ["Si", 0.2782, 0.4752, 0.0054], ["Si", 0.498, 0.2789, 0.0023], ["Si", 0.7588, 0.962, 0.9973], ["Si", 0.5101, 0.7217, 0.0016], ["Si", 0.7347, 0.5454, 0.9939], ["O", 0.3132, 0.9871, 0.5274], ["O", 0.8014, 0.2363, 0.8975], ["O", 0.9365, 0.6515, 0.6476], ["Mg", 0.3743, 0.6512, 0.5173], ["O", 0.0033, 0.541, 0.473], ["Mg", 0.1973, 0.8655, 0.5556], ["O", 0.9895, 0.0913, 0.6921], ["Mg", 0.941, 0.1422, 0.8691], ["O", 0.2981, 0.0123, 0.95], ["Mg", 0.8482, 0.3302, 0.9446], ["Mg", 0.521, 0.5721, 0.6248], ["O", 0.9991, 0.1925, 0.6118], ["O", 0.4139, 0.7907, 0.97], ["Mg", 0.9331, 0.6837, 0.5813], ["O", 0.8409, 0.0441, 0.5465], ["Mg", 0.7614, 0.9282, 0.5851], ["O", 0.5465, 0.6284, 0.8376], ["N", 0.143, 0.1248, 0.4397], ["O", 0.5198, 0.7677, 0.5221], ["O", 0.4564, 0.5137, 0.4743], ["O", 0.046, 0.7716, 0.5398], ["Mg", 0.2713, 0.7907, 0.6322], ["O", 0.7964, 0.7757, 0.558], ["O", 0.3616, 0.359, 0.8156], ["O", 0.8871, 0.2933, 0.7615], ["O", 0.523, 0.6281, 0.7323], ["O", 0.5063, 0.0898, 0.891], ["O", 0.066, 0.5349, 0.8803], ["O", 0.1861, 0.6323, 0.6406], ["Mg", 0.6966, 0.678, 0.7364], ["Mg", 0.0958, 0.6904, 0.6902], ["O", 0.1788, 0.3972, 0.6092], ["Mg", 0.7242, 0.6435, 0.8331], ["Mg", 0.4426, 0.909, 0.4955], ["O", 0.7882, 0.7836, 0.4705], ["Mg", 0.9388, 0.7188, 0.7641], ["Mg", 0.6615, 0.9025, 0.76], ["O", 0.6294, 0.6354, 0.4403], ["O", 0.8034, 0.4783, 0.836], ["Mg", 0.8229, 0.1833, 0.6097], ["Mg", 0.5099, 0.2195, 0.471], ["O", 0.1453, 0.34, 0.76], ["O", 0.4203, 0.1562, 0.7567], ["Mg", 0.2121, 0.4555, 0.9099], ["O", 0.9848, 0.8204, 0.7142], ["O", 0.0104, 0.2765, 0.9561], ["Mg", 0.1485, 0.1622, 0.9287], ["O", 0.5913, 0.9443, 0.6034], ["O", 0.6647, 0.263, 0.8154], ["Mg", 0.5788, 0.1207, 0.6256], ["O", 0.7303, 0.1615, 0.6629], ["N", 0.6261, 0.3299, 0.7328], ["O", 0.7225, 0.5225, 0.5294], ["Mg", 0.0484, 0.5055, 0.6305], ["Mg", 0.1373, 0.6866, 0.8482], ["O", 0.0617, 0.0327, 0.8964], ["Mg", 0.4991, 0.5114, 0.9364], ["Mg", 0.3194, 0.3922, 0.5001], ["Mg", 0.4401, 0.4847, 0.8507], ["Mg", 0.034, 0.2055, 0.7817], ["Mg", 0.9975, 0.4381, 0.7374], ["Mg", 0.3269, 0.0761, 0.6557], ["O", 0.9172, 0.2862, 0.5271], ["Mg", 0.8319, 0.5284, 0.6742], ["O", 0.6911, 0.2391, 0.47], ["Mg", 0.816, 0.0261, 0.6902], ["O", 0.729, 0.9655, 0.8706], ["O", 0.1649, 0.0622, 0.7642], ["O", 0.9545, 0.393, 0.678], ["O", 0.1583, 0.1895, 0.5375], ["Mg", 0.5626, 0.4638, 0.6991], ["O", 0.235, 0.2163, 0.6802], ["Mg", 0.1037, 0.9847, 0.8187], ["Mg", 0.4956, 0.3108, 0.5787], ["O", 0.0518, 0.7234, 0.9576], ["Mg", 0.5511, 0.9532, 0.851], ["Mg", 0.7535, 0.203, 0.5284], ["O", 0.7177, 0.0607, 0.7428], ["O", 0.6672, 0.981, 0.9555], ["N", 0.6068, 0.6208, 0.9755], ["Mg", 0.6953, 0.3526, 0.8645], ["Mg", 0.0583, 0.3149, 0.57], ["Mg", 0.5699, 0.1485, 0.7174], ["Mg", 0.2695, 0.5514, 0.5875], ["O", 0.4584, 0.7423, 0.6417], ["O", 0.2106, 0.5338, 0.9656], ["O", 0.6792, 0.5132, 0.6448], ["Mg", 0.0347, 0.8619, 0.914], ["O", 0.5129, 0.0448, 0.462], ["Mg", 0.4695, 0.7017, 0.7861], ["Mg", 0.0822, 0.9677, 0.7208], ["Mg", 0.2453, 0.1163, 0.4915], ["N", 0.2104, 0.9663, 0.6171], ["O", 0.0822, 0.5964, 0.7482], ["Mg", 0.8882, 0.4561, 0.5141], ["Mg", 0.3582, 0.0139, 0.7853], ["O", 0.2544, 0.7744, 0.7111], ["Mg", 0.1943, 0.7306, 0.7673], ["Mg", 0.3944, 0.7102, 0.8646], ["Mg", 0.7693, 0.8601, 0.9188], ["O", 0.3584, 0.5714, 0.9025], ["Mg", 0.4799, 0.8169, 0.5806], ["O", 0.1954, 0.7937, 0.8935], ["O", 0.8233, 0.5037, 0.9529], ["Mg", 0.2577, 0.2113, 0.7389], ["Mg", 0.8618, 0.7975, 0.6698], ["Mg", 0.2452, 0.2352, 0.8435], ["O", 0.4446, 0.8604, 0.8877], ["O", 0.3841, 0.8796, 0.4351], ["Mg", 0.5646, 0.8796, 0.6619], ["Mg", 0.7476, 0.4059, 0.7764], ["O", 0.8664, 0.9412, 0.6349], ["Mg", 0.2737, 0.1052, 0.5754], ["Mg", 0.2855, 0.9516, 0.8881], ["Mg", 0.9476, 0.6158, 0.9195], ["O", 0.3143, 0.7365, 0.5714], ["O", 0.4634, 0.5009, 0.5733], ["N", 0.6754, 0.2666, 0.5826], ["O", 0.3272, 0.2633, 0.457], ["O", 0.4641, 0.3024, 0.5206], ["N", 0.7685, 0.7698, 0.7895], ["Mg", 0.382, 0.6521, 0.6918], ["O", 0.2662, 0.2803, 0.9036], ["Mg", 0.854, 0.8832, 0.8321], ["O", 0.9389, 0.4962, 0.5779], ["Mg", 0.7918, 0.2794, 0.7045], ["O", 0.543, 0.3947, 0.8928], ["Mg", 0.3116, 0.3423, 0.6456], ["O", 0.5556, 0.2221, 0.9607], ["O", 0.4133, 0.4831, 0.6657], ["Mg", 0.6906, 0.7005, 0.5165], ["O", 0.2524, 0.7277, 0.4732], ["Mg", 0.2443, 0.474, 0.7849], ["Mg", 0.0587, 0.2437, 0.6666], ["O", 0.3975, 0.3905, 0.9848], ["O", 0.8217, 0.5486, 0.7357], ["Mg", 0.7824, 0.1537, 0.7882], ["O", 0.8643, 0.3843, 0.4414], ["O", 0.9826, 0.9881, 0.4767], ["O", 0.0573, 0.2654, 0.8423], ["N", 0.2959, 0.6433, 0.8114], ["Mg", 0.7503, 0.4449, 0.5881], ["Mg", 0.6746, 0.1079, 0.9088], ["O", 0.0622, 0.8079, 0.8067], ["O", 0.4921, 0.0395, 0.6763], ["O", 0.8906, 0.7641, 0.8869], ["O", 0.7025, 0.8286, 0.6992], ["Mg", 0.1183, 0.6426, 0.5035], ["Mg", 0.9715, 0.4212, 0.8459], ["Mg", 0.5109, 0.2864, 0.7843], ["Mg", 0.4478, 0.2462, 0.9102], ["Mg", 0.8984, 0.8681, 0.5134], ["Mg", 0.9893, 0.1254, 0.52], ["O", 0.4991, 0.895, 0.7925], ["O", 0.2368, 0.5264, 0.5267], ["O", 0.1376, 0.1237, 0.9908], ["O", 0.9278, 0.0584, 0.8141], ["Mg", 0.0302, 0.0212, 0.6297], ["O", 0.3981, 0.1988, 0.6121], ["Mg", 0.5633, 0.455, 0.5212], ["N", 0.8734, 0.8753, 0.975], ["Mg", 0.2604, 0.7004, 0.9427], ["Mg", 0.4787, 0.9505, 0.9391], ["O", 0.2674, 0.0499, 0.8383]]}, "structure_after_r2scan": {"lattice_angstrom": [[10.88, 0.0, 0.0], [0.0, 10.88, 0.0], [0.0, 0.0, 32.123]], "sites_fractional": [["Si", 0.0211, 0.0232, 0.4283], ["Si", 0.2315, 0.2232, 0.4163], ["Si", 0.9668, 0.4827, 0.4266], ["Si", 0.2723, 0.7701, 0.4242], ["Si", 0.478, 0.9844, 0.4155], ["Si", 0.7571, 0.276, 0.4263], ["Si", 0.5136, 0.5356, 0.4262], ["Si", 0.7324, 0.7346, 0.4252], ["Si", 0.1194, 0.3803, 0.3843], ["Si", 0.3701, 0.1227, 0.3735], ["Si", 0.1173, 0.8732, 0.3853], ["Si", 0.3732, 0.6291, 0.381], ["Si", 0.6163, 0.3815, 0.384], ["Si", 0.872, 0.128, 0.3864], ["Si", 0.6297, 0.8751, 0.3808], ["Si", 0.8708, 0.6255, 0.3822], ["Si", 0.9973, 0.2504, 0.3407], ["Si", 0.2413, 0.9904, 0.3375], ["Si", 0.9994, 0.7484, 0.34], ["Si", 0.2476, 0.4995, 0.34], ["Si", 0.5022, 0.2533, 0.338], ["Si", 0.7537, 0.0041, 0.34], ["Si", 0.5015, 0.751, 0.3383], ["Si", 0.7469, 0.4997, 0.3393], ["Si", 0.125, 0.125, 0.2963], ["Si", 0.375, 0.375, 0.2963], ["Si", 0.125, 0.625, 0.2963], ["Si", 0.375, 0.875, 0.2963], ["Si", 0.625, 0.125, 0.2963], ["Si", 0.875, 0.375, 0.2963], ["Si", 0.625, 0.625, 0.2963], ["Si", 0.875, 0.875, 0.2963], ["Si", 0.0, 0.0, 0.254], ["Si", 0.25, 0.25, 0.254], ["Si", 0.0, 0.5, 0.254], ["Si", 0.25, 0.75, 0.254], ["Si", 0.5, 0.0, 0.254], ["Si", 0.75, 0.25, 0.254], ["Si", 0.5, 0.5, 0.254], ["Si", 0.75, 0.75, 0.254], ["Si", 0.125, 0.375, 0.2117], ["Si", 0.375, 0.125, 0.2117], ["Si", 0.125, 0.875, 0.2117], ["Si", 0.375, 0.625, 0.2117], ["Si", 0.625, 0.375, 0.2117], ["Si", 0.875, 0.125, 0.2117], ["Si", 0.625, 0.875, 0.2117], ["Si", 0.875, 0.625, 0.2117], ["Si", 0.0, 0.25, 0.1693], ["Si", 0.25, 0.0, 0.1693], ["Si", 0.0, 0.75, 0.1693], ["Si", 0.25, 0.5, 0.1693], ["Si", 0.5, 0.25, 0.1693], ["Si", 0.75, 0.0, 0.1693], ["Si", 0.5, 0.75, 0.1693], ["Si", 0.75, 0.5, 0.1693], ["Si", 0.125, 0.125, 0.127], ["Si", 0.375, 0.375, 0.127], ["Si", 0.125, 0.625, 0.127], ["Si", 0.375, 0.875, 0.127], ["Si", 0.625, 0.125, 0.127], ["Si", 0.875, 0.375, 0.127], ["Si", 0.625, 0.625, 0.127], ["Si", 0.875, 0.875, 0.127], ["Si", 0.0001, 0.0012, 0.0823], ["Si", 0.2526, 0.2465, 0.0863], ["Si", 0.9987, 0.5006, 0.0824], ["Si", 0.2477, 0.7521, 0.084], ["Si", 0.5006, 0.9996, 0.0835], ["Si", 0.7536, 0.249, 0.0824], ["Si", 0.5086, 0.4936, 0.0861], ["Si", 0.7516, 0.7482, 0.0855], ["Si", 0.1279, 0.3655, 0.0434], ["Si", 0.3806, 0.1337, 0.0414], ["Si", 0.132, 0.8828, 0.0383], ["Si", 0.3745, 0.6141, 0.0483], ["Si", 0.6424, 0.3857, 0.0392], ["Si", 0.8684, 0.1198, 0.0364], ["Si", 0.6195, 0.8621, 0.0432], ["Si", 0.8777, 0.636, 0.0396], ["Si", 0.0301, 0.2243, 0.9992], ["Si", 0.2455, 0.0294, 0.9961], ["Si", 0.9804, 0.7839, 0.9972], ["Si", 0.2735, 0.4745, 0.0048], ["Si", 0.4932, 0.2801, 0.0015], ["Si", 0.7556, 0.9605, 0.9978], ["Si", 0.5057, 0.7132, 0.0031], ["Si", 0.7335, 0.5474, 0.993], ["O", 0.3103, 0.9804, 0.526], ["O", 0.777, 0.241, 0.8998], ["O", 0.923, 0.6496, 0.6487], ["Mg", 0.3735, 0.6414, 0.518], ["O", 0.9966, 0.5373, 0.4728], ["Mg", 0.193, 0.8586, 0.5546], ["O", 0.9333, 0.1182, 0.7079], ["Mg", 0.8789, 0.1193, 0.8665], ["O", 0.3105, 0.9972, 0.9518], ["Mg", 0.8282, 0.3326, 0.9468], ["Mg", 0.5075, 0.5635, 0.6233], ["O", 0.9825, 0.1839, 0.6157], ["O", 0.4086, 0.7732, 0.97], ["Mg", 0.9286, 0.679, 0.5822], ["O", 0.836, 0.0349, 0.5453], ["Mg", 0.7526, 0.9226, 0.585], ["O", 0.5322, 0.6289, 0.8353], ["N", 0.1368, 0.1209, 0.4387], ["O", 0.5159, 0.7615, 0.522], ["O", 0.4562, 0.504, 0.4727], ["O", 0.0403, 0.7666, 0.5389], ["Mg", 0.2613, 0.7822, 0.6328], ["O", 0.7909, 0.7698, 0.5584], ["O", 0.3504, 0.374, 0.8131], ["O", 0.874, 0.3069, 0.7667], ["O", 0.5133, 0.6259, 0.7319], ["O", 0.4859, 0.093, 0.8892], ["O", 0.0564, 0.5425, 0.8784], ["O", 0.1646, 0.6284, 0.6357], ["Mg", 0.683, 0.6817, 0.7359], ["Mg", 0.0824, 0.6906, 0.6879], ["O", 0.1688, 0.39, 0.6073], ["Mg", 0.7078, 0.6462, 0.8328], ["Mg", 0.4391, 0.9014, 0.4948], ["O", 0.7819, 0.7778, 0.4703], ["Mg", 0.9215, 0.7088, 0.7627], ["Mg", 0.6451, 0.9041, 0.7621], ["O", 0.6241, 0.6331, 0.4381], ["O", 0.7891, 0.483, 0.8372], ["Mg", 0.8049, 0.1808, 0.6125], ["Mg", 0.5037, 0.2114, 0.4706], ["O", 0.132, 0.3425, 0.7648], ["O", 0.4025, 0.1613, 0.7567], ["Mg", 0.2016, 0.4659, 0.9089], ["O", 0.9732, 0.8239, 0.7162], ["O", 0.9941, 0.2834, 0.9537], ["Mg", 0.0974, 0.1908, 0.9102], ["O", 0.5816, 0.9378, 0.6035], ["O", 0.6472, 0.2654, 0.8166], ["Mg", 0.5584, 0.1123, 0.6257], ["O", 0.7036, 0.1564, 0.6628], ["N", 0.62, 0.3267, 0.7329], ["O", 0.7181, 0.517, 0.528], ["Mg", 0.0364, 0.4953, 0.6305], ["Mg", 0.1279, 0.6998, 0.8463], ["O", 0.0246, 0.0315, 0.8893], ["Mg", 0.4863, 0.5191, 0.9362], ["Mg", 0.3182, 0.3895, 0.4985], ["Mg", 0.4286, 0.4899, 0.8509], ["Mg", 0.0155, 0.2115, 0.7856], ["Mg", 0.9848, 0.4384, 0.7391], ["Mg", 0.3046, 0.066, 0.6572], ["O", 0.9134, 0.2794, 0.5263], ["Mg", 0.8196, 0.5237, 0.6749], ["O", 0.6851, 0.2395, 0.4695], ["Mg", 0.7835, 0.019, 0.69], ["O", 0.7358, 0.9881, 0.8702], ["O", 0.1451, 0.0691, 0.7686], ["O", 0.9447, 0.3907, 0.6793], ["O", 0.1456, 0.171, 0.5386], ["Mg", 0.5553, 0.4572, 0.6977], ["O", 0.2126, 0.2087, 0.681], ["Mg", 0.0939, 0.9986, 0.8275], ["Mg", 0.4852, 0.3068, 0.5786], ["O", 0.052, 0.7296, 0.9551], ["Mg", 0.5557, 0.9612, 0.8513], ["Mg", 0.749, 0.1982, 0.5284], ["O", 0.6925, 0.0614, 0.7435], ["O", 0.6626, 0.9807, 0.9557], ["N", 0.6032, 0.6177, 0.9761], ["Mg", 0.6785, 0.3577, 0.8652], ["Mg", 0.0495, 0.2983, 0.5714], ["Mg", 0.5506, 0.1486, 0.7163], ["Mg", 0.253, 0.5456, 0.5856], ["O", 0.4492, 0.7333, 0.6407], ["O", 0.2073, 0.5375, 0.9654], ["O", 0.6674, 0.5101, 0.6444], ["Mg", 0.0386, 0.8682, 0.9124], ["O", 0.5136, 0.0372, 0.4617], ["Mg", 0.4529, 0.7034, 0.7851], ["Mg", 0.0035, 0.9855, 0.7422], ["Mg", 0.2375, 0.1107, 0.4913], ["N", 0.2021, 0.9575, 0.6144], ["O", 0.0708, 0.5971, 0.7485], ["Mg", 0.8855, 0.4514, 0.5154], ["Mg", 0.3456, 0.0214, 0.7879], ["O", 0.2462, 0.7579, 0.7062], ["Mg", 0.1771, 0.744, 0.7632], ["Mg", 0.3813, 0.7213, 0.8634], ["Mg", 0.7756, 0.8777, 0.9173], ["O", 0.3462, 0.5794, 0.9007], ["Mg", 0.4711, 0.8095, 0.5803], ["O", 0.2019, 0.8099, 0.8904], ["O", 0.8173, 0.5093, 0.9509], ["Mg", 0.2362, 0.2096, 0.7401], ["Mg", 0.8534, 0.7982, 0.6706], ["Mg", 0.2359, 0.2509, 0.8393], ["O", 0.4623, 0.8572, 0.8887], ["O", 0.3811, 0.876, 0.4336], ["Mg", 0.5479, 0.8737, 0.6621], ["Mg", 0.733, 0.4137, 0.7765], ["O", 0.8588, 0.9428, 0.6357], ["Mg", 0.2714, 0.0948, 0.5746], ["Mg", 0.3163, 0.9733, 0.8888], ["Mg", 0.939, 0.6231, 0.9183], ["O", 0.3078, 0.7288, 0.5703], ["O", 0.4581, 0.4966, 0.5702], ["N", 0.6671, 0.266, 0.5809], ["O", 0.3212, 0.2569, 0.4568], ["O", 0.4557, 0.292, 0.5203], ["N", 0.7549, 0.7718, 0.7893], ["Mg", 0.3755, 0.6423, 0.6916], ["O", 0.2495, 0.2916, 0.9001], ["Mg", 0.8582, 0.8767, 0.8294], ["O", 0.928, 0.4918, 0.5786], ["Mg", 0.7897, 0.2597, 0.7074], ["O", 0.5258, 0.3982, 0.8934], ["Mg", 0.2949, 0.3324, 0.6455], ["O", 0.547, 0.2228, 0.9589], ["O", 0.4015, 0.4735, 0.6649], ["Mg", 0.6855, 0.6939, 0.5167], ["O", 0.2497, 0.722, 0.4715], ["Mg", 0.2272, 0.4899, 0.7835], ["Mg", 0.0341, 0.2306, 0.6716], ["O", 0.3925, 0.391, 0.9835], ["O", 0.8121, 0.5565, 0.7358], ["Mg", 0.7613, 0.1622, 0.7859], ["O", 0.8603, 0.3805, 0.4396], ["O", 0.9754, 0.9809, 0.4746], ["O", 0.0373, 0.26, 0.8485], ["N", 0.2794, 0.6601, 0.8088], ["Mg", 0.7409, 0.4434, 0.5877], ["Mg", 0.6454, 0.1222, 0.9151], ["O", 0.0421, 0.8224, 0.8064], ["O", 0.4716, 0.0316, 0.6765], ["O", 0.8884, 0.7726, 0.8859], ["O", 0.6916, 0.8338, 0.6987], ["Mg", 0.1144, 0.6395, 0.502], ["Mg", 0.9565, 0.4216, 0.8473], ["Mg", 0.497, 0.292, 0.7832], ["Mg", 0.4265, 0.2508, 0.91], ["Mg", 0.8914, 0.8626, 0.5129], ["Mg", 0.9807, 0.1176, 0.5171], ["O", 0.4856, 0.9006, 0.7944], ["O", 0.231, 0.5207, 0.5245], ["O", 0.1331, 0.1244, 0.9807], ["O", 0.9105, 0.0596, 0.807], ["Mg", 0.0223, 0.0088, 0.621], ["O", 0.3861, 0.1931, 0.6123], ["Mg", 0.5636, 0.44, 0.5198], ["N", 0.8702, 0.8761, 0.975], ["Mg", 0.2513, 0.7068, 0.9419], ["Mg", 0.4814, 0.9242, 0.9445], ["O", 0.2597, 0.0656, 0.841]]}, "definitions": "The barrier for holes is the channel's valence edge less the insulator's, and that for electrons is the insulator's conduction edge less the channel's. By our own rule, the glass's valence edge passes over one filled level for every 20 anions, which in oxides usually puts it 0.2 to 0.7 eV under the highest, and with nitrogen can put it further. Its conduction edge passes over up to as many empty levels that are spread over fewer than ten atoms.", "run_times": ["r²SCAN and HSE06 on the channel's crystal in our DFT code (8 atoms): 26 s on 16 vCPUs (Intel Xeon).", "melt, quench and vibrations of the glass with PET-MAD, 6 runs (133 atoms): 2,557 to 3,021 s each on 4 vCPUs (AMD EPYC).", "r²SCAN relaxation of the glass in our DFT code, 6 runs (133 atoms): 213 to 528 s each on 16 vCPUs (AMD EPYC).", "levels of the glass in our DFT code, once with HSE06 and twice with dielectric-dependent PBE0, 6 runs (133 atoms): 305 to 602 s each on 16 vCPUs (AMD EPYC).", "melt and quench of the insulator on the channel with PET-MAD, 10 runs (252 atoms): 583 to 1,284 s each on 16 vCPUs (AMD EPYC, Intel Xeon).", "r²SCAN relaxation of the stack in our DFT code, 10 runs (252 atoms): 87 to 250 s each on 16 vCPUs (AMD EPYC, Intel Xeon)."]}